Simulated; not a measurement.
{"formula": "YSc6Zr3", "space_group": "P2_1/m", "property": "magnetic ground state among collinear orders", "method": {"name": "r²SCAN", "program": "dft", "known_error": "On metals with no moment on V to Ni or in an f shell in our tests, it told rightly whether a magnet has a net moment or is an antiferromagnet in 4 of 7, gave moments to 7 of 18 that have no magnetic order, and made weak magnets' moments several times too large. Its competing phases and elements may have used any of our builds. Put on one zero, their energies agreed within 0.13 meV per atom in nine of ten, but about one magnetic run in fifty ended in another state."}, "notes": ["The moments are spins alone, and a site's is that within a sphere whose radius is about 0.4 of its atom's shortest bond.", "A label such as Sc1 counts that element's sites, in the structure's order."], "caution": "Some of these results are doubtful; see the notes after them.", "structure": {"cell": {"a": 12.123, "b": 3.227, "c": 13.119, "beta": 99.73}, "sites": [["Y", "2e", 0.0394, 0.25, 0.2216], ["Sc", "2e", 0.1345, 0.25, 0.9907], ["Sc", "2e", 0.3461, 0.25, 0.6166], ["Sc", "2e", 0.5026, 0.25, 0.1891], ["Sc", "2e", 0.7156, 0.25, 0.796], ["Sc", "2e", 0.7785, 0.25, 0.2123], ["Sc", "2e", 0.8047, 0.25, 0.5712], ["Zr", "2e", 0.0731, 0.25, 0.5913], ["Zr", "2e", 0.4302, 0.25, 0.4065], ["Zr", "2e", 0.6153, 0.25, 0.0004]], "relaxed_in": "r²SCAN", "starting_structure": "a calculated one from the Alexandria database"}, "values": {"magnetic_order": "antiferromagnetic", "kind_of_order_is_decided_in_this_method": false, "net_moment_μB_per_formula_unit": 0.0, "site_moments_μB": {"Y": [0.2, -0.2], "Sc1": [0.38, -0.38], "Sc2": [0.16, -0.16], "Sc3": [0.11, -0.11], "Sc4": [0.33, -0.33], "Sc5": [0.18, -0.18], "Sc6": [0.17, -0.17], "Zr1": [0.1, -0.1], "Zr2": [0.06, -0.06]}, "list_of_orders": [{"order": "the ground state's order (spins opposed in all of the Sc5–Y pairs at 3.15 Å, all of the Sc1–Sc5 pairs at 3.45 Å, none of the Sc2–Sc4 pairs at 5.56 Å, all of the Sc5–Sc6 pairs at 5.59 Å and none of the Sc4–Sc5 pairs at 6.18 Å)", "energy_meV_per_magnetic_atom": -4.2}, {"order": "parallel spins (0.2 to 0.5 μB on only 3/5 of the Sc)", "energy_meV_per_magnetic_atom": -4.2}, {"order": "another order (0.3 μB on only 3/5 of the Sc)", "energy_meV_per_magnetic_atom": -3.5}, {"order": "parallel spins (0.3 μB on only 3/5 of the Sc)", "energy_meV_per_magnetic_atom": 0}]}, "ground_state": {"method": "r²SCAN", "program": "dft", "energy_above_hull_meV_per_atom": 113}, "notes_on_the_results": {"notes": ["By their coarse meshes of k-points, the list's energies can be several meV off.", "The magnetic order is undecided, since the lowest states are too close to rank with confidence. One of them has a net moment of 1.1 μB per formula unit, and the values are for another. Spins are parallel out to 7.50 Å, and opposed in all of the Y–Y pairs at 7.70 Å and in all of the Sc1–Sc4 pairs at 7.89 Å. That leaves out the Sc atoms with smaller moments. DFT often gives a metal weak moments that the real one lacks, so this one's may not be real.", "This is the lowest state found from 55 collinear starts. The list's distances and energies, per magnetic atom, are from rougher runs with fewer k-points, on the structure relaxed from parallel spins. With the full k-points, and relaxed only where that promised a gain, this state lies 1.1 meV per magnetic atom below parallel spins. The list leaves out further states, from −3.2 up. The atoms that count as magnetic here are all of the Y and 1/3 of the Sc."]}}